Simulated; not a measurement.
{"material": "amorphous Zn₅₅Ga₂₈Zr₁₇ oxide", "family": "amorphous oxide semiconductors", "design": {"base": "Zn", "second": "Ga", "second_percent": 28, "third": "Zr", "third_percent": 17, "fourth": null, "fourth_percent": 0}, "nominal_atomic_percent": {"Ga": 12.12, "O": 56.71, "Zn": 23.81, "Zr": 7.36}, "method": "One cell of this glass, which learned potentials quenched from the melt and DFT then relaxed. One cell's values scatter about the glass's. Springs kept the hot anions from pairing. So fast a quench leaves more disorder than a real glass has, and the composition may really crystallise or unmix. VASP then calculated the cells in r²SCAN+rVV10 at one k-point, without spin. A cell counts as relaxed if no force is over 0.15 eV/Å. A learned potential proposes how the ions follow a strain or a field, and directions in which it slides are pinned. That can leave one cell's modulus a fifth too high. The moduli are Voigt's averages, an upper bound. Neighbours are counted within 1.32 times the cation's usual distance to its three nearest anions, and their means are over the cations. The mean bond length averages each kind of bond's median. The formation energy is from the elements' crystals and molecules, whose runs had their own cutoff and k-meshes, with no correction. The electrons' responses are plain r²SCAN's. ε∞ is from our DFT code, by perturbation theory on a 3×3×3 mesh, with the cells as VASP had relaxed them. The ions' part of κ is VASP's, with Born charges from a finite field at one k-point. The spectrum is VASP's, of independent electrons on a 3×3×3 mesh, with the empty bands raised by HSE06's shift. Tauc's line is fitted where α is 30,000 to 200,000 per cm, and no gap is given where it ends well below the cells' lowest transitions. The index is at 633 nm, from our DFT code's ε∞, with that spectrum's dispersion.", "check_against_measurements": {"summary": "Against measurements on dense films and bulk glasses of oxides and oxynitrides, this method's mean error, and its root-mean-square error in a change, were: density 1% low and 5% (45 cases); Young's modulus 18% low and 21% (29 cases); index 1% high and 3% (34 cases); dielectric constant κ 3% low and 37% (76 cases); Tauc gap 13% low and 23% (31 cases, and 1 with no value). Over amorphous materials of all sorts, they were 1% high and 2% for 50 bond lengths, and 1% high and 13% for 53 coordination numbers. No formation energy or thermal conductivity was compared. Those cases had ε∞ from VASP's finite field at one k-point, so the index and κ with our DFT code's ε∞ haven't been compared with measurements.", "properties": {"density": {"bar": "met", "least_change_taken_as_resolved": "12%"}, "Young's modulus": {"bar": "missed, with an error in a change of 21% (23% among films), against a bar of 11% and 64% for predicting no change", "least_change_taken_as_resolved": "26%"}, "refractive index": {"bar": "missed, with an error in a change of 4.1% among films, against a bar of 3.5% and 19% for predicting no change", "least_change_taken_as_resolved": "7%"}, "dielectric constant κ": {"bar": "missed, with an error in a change of 37% (45% among films), against a bar of 15% and 90% for predicting no change", "least_change_taken_as_resolved": "57%"}, "mean bond length": {"bar": "missed, with an error in a change of 2.7% among films, against a bar of 2% and 22% for predicting no change", "least_change_taken_as_resolved": "4%"}, "mean coordination number": {"bar": "missed, with an error in a change of 13% (15% among films), against a bar of 10% and 69% for predicting no change", "least_change_taken_as_resolved": "17%"}}}, "atoms_in_the_cell": {"Ga": 12, "O": 55, "Zn": 23, "Zr": 7}, "density_g_per_cm3": 5.245, "youngs_modulus_gpa": 91.451, "mean_coordination": 4.452, "mean_bond_length_angstrom": 1.977, "formation_energy_ev_per_atom": -2.122, "static_dielectric_constant": 13.904, "refractive_index": 2.008, "bulk_modulus_gpa": 99.79, "shear_modulus_gpa": 33.94, "electronic_dielectric_constant": 3.896, "hse06_gap_between_levels_at_gamma_ev": 3.341, "failures": [], "structure_from_the_learned_potential": {"cubic_cell_side_angstrom": 10.703, "positions_angstrom": {"Ga": [[8.991, 9.317, 0.136], [5.699, 10.428, 3.742], [7.18, 4.603, 5.768], [3.361, 8.112, 3.838], [9.242, 6.154, 0.108], [6.945, 6.731, 8.123], [7.583, 4.887, 2.468], [10.32, 8.167, 8.231], [2.05, 10.161, 8.301], [1.905, 6.357, 1.759], [4.859, 2.382, 5.501], [5.807, 5.16, 10.617]], "O": [[4.367, 9.563, 0.086], [9.798, 4.729, 9.82], [3.529, 1.8, 1.758], [9.542, 1.91, 4.972], [2.359, 7.504, 0.454], [9.722, 9.52, 4.654], [4.09, 3.359, 4.074], [6.114, 5.593, 6.899], [1.874, 10.564, 6.536], [6.632, 2.909, 5.458], [7.328, 5.604, 9.564], [5.147, 1.128, 9.735], [9.861, 9.697, 7.212], [9.674, 0.085, 10.0], [0.404, 6.951, 7.11], [3.061, 4.98, 1.899], [3.867, 9.617, 8.267], [7.179, 9.389, 0.028], [7.614, 2.482, 8.551], [4.323, 2.824, 7.191], [6.368, 1.252, 2.903], [6.385, 8.148, 5.736], [1.2, 8.816, 9.139], [7.353, 10.548, 4.788], [9.503, 7.761, 9.89], [0.677, 2.605, 1.23], [4.823, 4.202, 9.437], [5.102, 6.795, 0.397], [1.009, 3.856, 3.705], [10.369, 1.611, 7.444], [8.959, 3.767, 2.811], [1.498, 3.541, 6.705], [3.299, 5.439, 6.054], [9.371, 0.796, 2.184], [4.713, 6.869, 3.727], [10.016, 8.833, 1.621], [8.468, 7.455, 7.334], [7.262, 10.39, 7.789], [6.943, 5.448, 4.111], [7.944, 6.37, 1.423], [4.727, 0.572, 5.222], [5.748, 7.97, 8.748], [0.198, 5.716, 1.316], [2.09, 0.972, 9.339], [1.761, 10.528, 1.123], [8.863, 4.587, 6.586], [1.97, 3.8, 9.382], [1.071, 0.892, 3.991], [6.007, 4.269, 1.618], [6.813, 8.948, 2.826], [1.725, 7.542, 3.213], [3.982, 9.725, 3.202], [3.358, 8.207, 5.705], [3.201, 6.459, 8.433], [9.654, 6.604, 4.189]], "Zn": [[4.848, 6.762, 5.886], [2.379, 4.081, 5.04], [2.308, 3.272, 2.204], [7.655, 1.734, 4.357], [6.436, 7.962, 1.176], [9.648, 6.341, 6.062], [5.213, 2.568, 2.317], [3.852, 9.994, 6.286], [10.529, 8.147, 3.454], [10.361, 5.195, 3.174], [0.105, 0.838, 0.605], [8.45, 4.124, 8.667], [2.506, 0.242, 2.942], [0.992, 8.848, 0.487], [4.565, 5.085, 3.133], [10.272, 3.281, 6.325], [8.797, 0.966, 8.495], [1.222, 2.366, 8.306], [2.204, 6.984, 6.708], [6.68, 7.387, 3.967], [0.654, 4.135, 0.002], [5.738, 2.63, 8.601], [8.524, 10.004, 3.024]], "Zr": [[3.461, 0.646, 0.091], [0.068, 0.272, 5.764], [10.363, 2.226, 3.077], [3.281, 4.439, 8.014], [3.813, 7.766, 9.779], [5.92, 9.993, 9.235], [7.967, 9.28, 6.242]]}}, "structure_relaxed_by_dft": {"cubic_cell_side_angstrom": 10.69, "positions_angstrom": {"Ga": [[8.971, 9.321, 0.142], [5.711, 10.403, 3.728], [7.154, 4.585, 5.78], [3.37, 8.098, 3.824], [9.224, 6.153, 0.116], [6.931, 6.725, 8.119], [7.569, 4.876, 2.473], [10.309, 8.144, 8.225], [2.036, 10.159, 8.291], [1.9, 6.338, 1.757], [4.833, 2.376, 5.479], [5.782, 5.16, 10.61]], "O": [[4.357, 9.551, 0.09], [9.793, 4.739, 9.797], [3.542, 1.78, 1.762], [9.537, 1.915, 4.955], [2.336, 7.481, 0.441], [9.723, 9.51, 4.653], [4.079, 3.354, 4.045], [6.083, 5.566, 6.92], [1.887, 10.574, 6.523], [6.613, 2.888, 5.46], [7.318, 5.602, 9.574], [5.132, 1.132, 9.717], [9.864, 9.679, 7.202], [9.669, 0.088, 9.977], [0.413, 6.917, 7.11], [3.069, 4.967, 1.878], [3.862, 9.618, 8.262], [7.156, 9.391, 0.038], [7.596, 2.475, 8.54], [4.289, 2.808, 7.173], [6.389, 1.242, 2.884], [6.391, 8.116, 5.745], [1.207, 8.794, 9.131], [7.355, 10.526, 4.791], [9.486, 7.761, 9.888], [0.694, 2.605, 1.226], [4.806, 4.199, 9.422], [5.072, 6.796, 0.404], [1.008, 3.859, 3.684], [10.356, 1.604, 7.427], [8.95, 3.757, 2.81], [1.475, 3.563, 6.693], [3.299, 5.433, 6.031], [9.373, 0.8, 2.156], [4.734, 6.868, 3.71], [9.989, 8.823, 1.636], [8.467, 7.439, 7.34], [7.267, 10.369, 7.789], [6.92, 5.424, 4.117], [7.921, 6.373, 1.439], [4.729, 0.562, 5.203], [5.733, 7.968, 8.737], [0.178, 5.717, 1.321], [2.063, 0.979, 9.34], [1.759, 10.508, 1.121], [8.84, 4.577, 6.591], [1.971, 3.816, 9.367], [1.088, 0.909, 3.988], [5.988, 4.263, 1.62], [6.818, 8.93, 2.83], [1.719, 7.519, 3.221], [3.992, 9.708, 3.176], [3.359, 8.202, 5.694], [3.209, 6.463, 8.407], [9.604, 6.603, 4.192]], "Zn": [[4.848, 6.747, 5.878], [2.362, 4.076, 5.029], [2.333, 3.254, 2.21], [7.651, 1.727, 4.364], [6.406, 7.963, 1.182], [9.638, 6.32, 6.066], [5.234, 2.554, 2.291], [3.848, 9.987, 6.275], [10.521, 8.134, 3.464], [10.345, 5.198, 3.191], [0.125, 0.852, 0.572], [8.431, 4.117, 8.674], [2.51, 0.233, 2.941], [0.978, 8.833, 0.492], [4.563, 5.084, 3.13], [10.243, 3.281, 6.32], [8.783, 0.962, 8.473], [1.227, 2.377, 8.285], [2.207, 6.986, 6.694], [6.716, 7.368, 3.973], [0.656, 4.145, 0.004], [5.718, 2.627, 8.576], [8.535, 9.996, 3.018]], "Zr": [[3.449, 0.645, 0.09], [0.078, 0.283, 5.752], [10.354, 2.229, 3.062], [3.279, 4.447, 7.994], [3.794, 7.768, 9.768], [5.909, 9.988, 9.225], [7.975, 9.261, 6.241]]}}, "run_times": ["r²SCAN response to a field in our DFT code, 4 runs (97 to 102 atoms): 27 to 29 s each on one H100."]}